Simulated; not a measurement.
{"formula": "C5H4Cl2Cu3N3", "space_group": "P2_1/m", "property": "band gap under pressure", "method": {"name": "r²SCAN+rVV10, from cells of slightly less and more volume with the shape and atoms relaxed, at 0 K", "program": "dft", "known_error": "In our tests of r²SCAN on nine mostly stiff crystals without moments, the gap's dE/d ln V was on average 1.0 eV from the measured one and its dE/dP 7 meV per GPa, though a soft crystal's error per GPa can be many times that."}, "notes": ["The remaining notes are on the crystal's structure and ground state.", "r²SCAN binds monovalent Cu in halides too weakly against divalent Cu and the metal, by 0.3 to 0.5 eV for each Cu atom in our tests against measurement. So it makes the real CuCl, CuBr and CuI unstable, and halides with less Cu too stable.", "r²SCAN+rVV10 puts Cu's and Ag's filled d levels too high, so such a compound's gap is typically 0.6 to 1.1 eV too narrow, and can close."], "caution": "Some of these results are doubtful; see the notes after them.", "structure": {"cell": {"a": 3.521, "b": 16.795, "c": 6.963, "beta": 90.99}, "sites": [["Cu", "2e", 0.108, 0.25, 0.372], ["Cu", "4f", 0.4373, 0.1767, 0.758], ["C", "2e", 0.3449, 0.25, 0.9609], ["C", "4f", 0.3812, 0.0024, 0.8171], ["C", "4f", 0.4187, 0.5693, 0.9138], ["N", "2e", 0.2825, 0.25, 0.1271], ["N", "4f", 0.4615, 0.072, 0.9027], ["H", "4f", 0.2836, 0.0042, 0.6686], ["H", "4f", 0.355, 0.6254, 0.8435], ["Cl", "4f", 0.0923, 0.6422, 0.4621]], "relaxed_in": "r²SCAN+rVV10", "starting_structure": "a measured one from the Crystallography Open Database"}, "values": {"gap_slope_with_pressure_meV_per_GPa": 0.7, "gap_slope_with_log_volume_eV": -0.02, "least_direct_gap_slope_with_log_volume_eV": -0.02, "hydrostatic_bulk_modulus_GPa": 24.9}, "ground_state": {"method": "r²SCAN+rVV10", "program": "dft", "energy_above_hull_meV_per_atom": 220, "band_gap_eV": 0.9, "magnetic_order": "none"}, "notes_on_the_results": {"notes": ["With 2% less and more volume (steps of 0.02 in ln V), and the shape and atoms relaxed, the pressure changes by +0.52 and −0.48 GPa, which is a bulk modulus of 24.9 GPa. Each 1% of volume changes a by 0.58%, b by 0.25% and c by 0.17%, and the angles too.", "The r²SCAN+rVV10 gap changes by −2 meV when squeezed and by −3 meV when stretched, so dE/d ln V is −0.02 eV and dE/dP is 0.7 meV per GPa. The two sides differ, so that slope is rough.", "The gap stays direct, so the least direct gap has nearly the same slope.", "Its elastic constants didn't settle whether the structure is mechanically stable, and these results are for it with its symmetry kept.", "A slope of under 1 eV in the volume is within the method's error, so even its sign is unsure.", "The remaining notes are on the crystal's structure and ground state.", "Its volume ends 5% smaller than in the measured structure from which it began."]}, "run_times": {"this_property": ["r²SCAN+rVV10 relaxation in a fixed cell, 9 runs (34 atoms, 108 k-points): from 21 s (4 steps) to 74 s (7 steps) on 16 vCPUs (AMD EPYC), summing to 7.7 min.", "r²SCAN+rVV10 single point with band energies, 3 runs (34 atoms, 72 k-points, bands at 47 k-points): 16 to 19 s each on 16 vCPUs (AMD EPYC), summing to 53 s.", "Together these used 2.3 vCPU-hours."]}}